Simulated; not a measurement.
{"formula": "Ti3AlC2", "space_group": "P6_3/mmc", "property": "relaxed structure and ground state", "method": {"name": "vdW-DF3-opt2", "program": "VASP 6.6.1", "in_general": "The crystal is relaxed with density functional theory in VASP, a plane-wave PAW code, using vdW-DF3-opt2, a nonlocal van der Waals functional, with spin. DFT starts from a learned potential's guess (PET-MAD or PET-OMat) where that lies near the starting structure, and from the starting structure too where the guess goes far. A few collinear magnetic orders are tried wherever a moment survives, and the relaxation keeps the starting symmetry unless such an order lowers it. All this is at 0 K, for perfectly ordered crystals, without zero-point energy, spin–orbit coupling or a Hubbard U. VASP gives the energies, forces and stresses, and our own optimiser moves the atoms and the cell, with the stress corrected for the finite cutoff."}, "values": {"volume_Å3_per_atom": 12.57, "density_g_per_cm3": 4.29, "formation_energy_eV_per_atom": -0.845, "band_gap_eV": 0.0, "magnetic_order": "none"}, "structure": {"cell": {"a": 3.064, "c": 18.545}, "sites": [["Ti", "2a", 0, 0, 0], ["Ti", "4f", "1/3", "2/3", 0.1271], ["Al", "2b", 0, 0, 0.25], ["C", "4f", "1/3", "2/3", 0.5693]], "relaxed_in": "vdW-DF3-opt2", "starting_structure": "a calculated one from the Materials Project", "before_relaxation": {"space_group": "P6_3/mmc", "cell": {"a": 3.072, "c": 18.624}, "sites": [["Ti", "2a", 0, 0, 0], ["Ti", "4f", "1/3", "2/3", 0.1274], ["Al", "2b", 0, 0, 0.25], ["C", "4f", "1/3", "2/3", 0.5695]]}}, "notes_on_the_results": {"notes": ["Relaxed Ti₃AlC₂: space group P6_3/mmc, 12 atoms in the primitive cell, 12.57 Å³ per atom, 4.29 g/cm³", "Neighbours: Ti1 has 6 C at 2.19 Å and 12 Ti (6 at 2.95 and 6 at 3.06 Å) [TiC₆ octahedron]. Ti2 has 3 C at 2.07 Å, 3 Al at 2.88 Å and 9 Ti (3 at 2.95 and 6 at 3.06 Å). Al has 6 Ti at 2.88 Å and 6 Al at 3.06 Å [anticuboctahedron]. C has 6 Ti (3 at 2.07 and 3 at 2.19 Å) [CTi₆ octahedron, angles 88 to 96°].", "Formation energy: −0.845 eV per atom, from ω-Ti (space group P6/mmm; vdW-DF3-opt2 puts this form 12 meV per atom lower than hcp Ti), fcc Al (space group Fm-3m) and graphite (space group P6_3/mmc).", "Magnetism: no moments. No lower state came from starting with parallel spins.", "Band gap (vdW-DF3-opt2): none, so it is a metal. Its electrons could fill whole bands, but these overlap the next by at least 1.59 eV. The density of states at the Fermi level, averaged over about 0.1 eV, is 0.29 per eV per atom."]}, "run_times": {"this_calculation": ["VASP, vdW-DF3-opt2 single point, 4 runs (12 atoms): from 36 s (36 k-points, spin-polarised, light settings) to 2.4 min (507 k-points) on 16 vCPUs, summing to 5.9 min.", "The learned potential PET-OMat, finite-difference Hessian to precondition DFT's relaxation (12 atoms): 11 s on 4 vCPUs (AMD EPYC).", "VASP, vdW-DF3-opt2 relaxation (12 atoms, 200 k-points, 4 steps): 4.1 min on 16 vCPUs (Intel Xeon).", "VASP, vdW-DF3-opt2 single point with band energies (12 atoms, 507 k-points, bands at 90 k-points): 2.9 min on 16 vCPUs (Intel Xeon).", "Together these used 3.4 vCPU-hours."]}}